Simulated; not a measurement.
{"compound": "Cu2(C6H6F9O3P)4(O2CCF3)2", "formula": "C28H24Cu2F42O16P4", "g_per_mol": 1665.4, "ligands_with_charges_guessed_from_their_bond_lengths": {"C6H6F9O3P": "FC(F)(F)COP(OCC(F)(F)F)OCC(F)(F)F, bound by 1 P", "O2CCF3": "FC(F)(F)C(=O)[O-], bound by 2 O to 2 metal atoms"}, "crystal": "The start is a measured structure (at 193 K, Mothes et al., 2010, doi:10.1039/c0dt00347f; COD 7026339). Some of its sites were disordered, and only one of each was kept. As it's used here, it's in P2_1/c and is made of molecules, with 2 C28H24Cu2F42O16P4 in a primitive cell.", "method": "Plane-wave PAW DFT in VASP 6.6.1, at 520 eV, without spin–orbit coupling. rev-vdW-DF2 relaxed the crystal, with its cell and in its starting symmetry unless a mode at Γ proved clearly unstable, and the free molecule. r²SCAN-D4, r²SCAN+rVV10 and, in all but the dearest crystals, PBE0-D4 are single points on those structures. The compound is taken to stay this crystal and to evaporate whole: melting, other crystal forms, the loss of a ligand and decomposition weren't calculated, so a value doesn't show that it can be sublimed. Each molecule is in a cube that keeps it over 9 Å from its images, with a dipole correction. The crystal's k-mesh is 2×2×1 for its energies, in a primitive cell of 11.8×12.9×17.9 Å, and repeats over at least 10.5 Å for its relaxation. PBE0's exact exchange is cut off at 7 Å in both phases. No other size of molecule was tried in the vapour. Every method shares rev-vdW-DF2's harmonic vibrations. The crystal has no thermal expansion or disorder, which overstates the entropy of sublimation and the pressure. The gas is ideal, with one conformer and any mirror image. Above its melting point the real pressure is the liquid's, which is lower. The vibrations come from finite differences, of 0.007 Å in the gas and 0.015 Å in the crystal, in a cell of 232 atoms at one k-point, with Phonopy and no dipole–dipole correction. Imaginary modes count as real, and none as under 8 cm⁻¹. By our own approximation, each group that can turn has a weak further spring, so that its entropy tends to a free rotor's and doesn't grow without limit.", "known_errors": ["In a check against measurements, rev-vdW-DF2 met our marks for enthalpies and temperatures, but missed our mark for changes between like compounds. They're mostly halides, carbonyls, cyclopentadienyls and β-diketonates, with no amide or alkoxide. Some vibrations, single points and gases' shapes were redone after its first scores.", "On 69 measured crystals the enthalpy's mean error was 13% in rev-vdW-DF2, 13% in r²SCAN-D4, 19% in r²SCAN+rVV10 and 11% in PBE0-D4, with biases of +8%, +3%, +17% and +3%. Part of that is the measurements', as two of one compound differ by 13% on average, in the 39 that have several. In rev-vdW-DF2 the change between 92 like pairs was off by 14 kJ/mol (81% of its mean size), with the right sign in 40 of the 53 changes of 10 kJ/mol or more.", "On 29, the kelvins at which a measured pressure is reached were off by 8%, 12%, 8% and 12%, in that order of methods, and the pressures by a mean 1.0, 1.6, 1.0 and 1.7 powers of ten. For the 16 metal-organics, hypothetical packings included, log10 of the calculated pressure over the measured one averaged +1.2, +1.9, +0.1 and +2.4, and 9 M(acac)3's entropies of sublimation were 12 to 20% too high, which r²SCAN+rVV10's high enthalpies offset.", "Hypothetical packings were off by 24% in 25 enthalpies and 15% in 6 temperatures, in rev-vdW-DF2. The worst temperature, ZrBr4's, was off by -44%.", "A second DFT program, our DFT code, repeated 44 early crystals' static energies on the same structures. It differed by a mean 1.5% in r²SCAN+rVV10, but was always lower in rev-vdW-DF2: by 4 to 7% for compounds with carbon, and by up to 18% for halides.", "In small crystals, 680 eV (six tested) or finer grids (five) moved the static energies by 0.6% at most. Another 3 Å on the least vacuum and the mesh's least repeat (eleven) moved them by up to 0.3%, or 2% in SbI3. A larger cell for the vibrations moved six crystals' entropies by up to 1.6%, and their lowest optical modes by up to 7%, but in 39 whose first cell had forces of over 0.04 eV/Å it moved the entropy by up to 6%, and in 17 of those a low mode by 10 to 58%. ", "For a random 30 early molecules of over 35 atoms, a longer search of the gas's shapes, from another seed, gained at most 0.6 kJ/mol (0.3% of the static energy). "], "spin": {"net_unpaired_electrons": "0", "about": "No other spin of the crystal's own molecule was calculated. The monomer's spin was chosen separately."}, "sublimation": [{"change": "Cu2(C6H6F9O3P)4(O2CCF3)2, crystal → Cu2(C6H6F9O3P)4(O2CCF3)2, gas", "static_energy_kJ_per_mol": {"rev-vdW-DF2": 225.5, "r²SCAN-D4": 220.0, "r²SCAN+rVV10": 279.9, "PBE0-D4": 187.9, "range": "92.0 kJ/mol, 40% of their mean size"}, "enthalpy_at_298_K_kJ_per_mol": {"rev-vdW-DF2": 219.7, "r²SCAN-D4": 214.2, "r²SCAN+rVV10": 274.1, "PBE0-D4": 182.1, "range": "92.0 kJ/mol, 41% of their mean size"}, "entropy_at_298_K_and_1_bar_J_per_mol_K": 397, "zero_point_change_kJ_per_mol": -6.8}, {"change": "1/2 Cu2(C6H6F9O3P)4(O2CCF3)2, crystal → CuC14F21H12O8P2 (the monomer), gas", "static_energy_kJ_per_mol": {"rev-vdW-DF2": 177.0, "r²SCAN-D4": 173.1, "r²SCAN+rVV10": 206.5, "PBE0-D4": 157.9, "range": "48.6 kJ/mol, 27% of their mean size"}, "enthalpy_at_298_K_kJ_per_mol": {"rev-vdW-DF2": 171.8, "r²SCAN-D4": 167.9, "r²SCAN+rVV10": 201.3, "PBE0-D4": 152.7, "range": "48.6 kJ/mol, 28% of their mean size"}, "entropy_at_298_K_and_1_bar_J_per_mol_K": 314, "zero_point_change_kJ_per_mol": -4.2}], "vapour_pressure_over_the_crystal": {"°C": [25, 150, 200, 250], "log10_Pa": {"r²SCAN-D4": [-8.0, 0.6, 2.8, 4.7], "r²SCAN+rVV10": [-13.9, -3.5, -0.9, 1.2], "PBE0-D4": [-5.3, 3.3, 5.6, 7.5]}, "K_at_which_it_is_133_Pa_(1_Torr)": {"rev-vdW-DF2": 467, "r²SCAN-D4": 456, "r²SCAN+rVV10": 550, "PBE0-D4": 401, "range": "149 K, 32% of their mean size"}, "share_of_the_molecules_there": {"Cu2(C6H6F9O3P)4(O2CCF3)2": {"rev-vdW-DF2": 0.088, "r²SCAN-D4": 0.1, "r²SCAN+rVV10": 0.0027, "PBE0-D4": 0.77}, "CuC14F21H12O8P2 (the monomer)": {"rev-vdW-DF2": 0.91, "r²SCAN-D4": 0.9, "r²SCAN+rVV10": 1.0, "PBE0-D4": 0.23}}}, "parts_of_the_first_static_energy_kJ_per_mol": {"parting_the_rigid_molecules_in_rev-vdW-DF2": 281.8, "their_relaxing_in_the_gas_in_rev-vdW-DF2": -56.2, "the_D4_term_of_r²SCAN-D4": 131.5, "the_D4_term_of_PBE0-D4": 196.5}, "in_rev-vdW-DF2": {"mean_bonds_Å": {"measured": {"Cu–O": 2.067, "Cu–P": 2.214}, "relaxed_crystal": {"Cu–O": 2.061, "Cu–P": 2.193}, "gas": {"Cu–O": 2.053, "Cu–P": 2.208}}, "crystal": {"density_g_per_cm3": 2.063, "short_contacts_between_molecules_Å": {"F···H": 2.38, "F···F": 2.71, "F···C": 3.03, "Cu···F": 4.35}, "lowest_optical_modes_at_Γ_cm-1": "17 17 20 21 22 25 25 26 28 29 29 30", "space_group": "P2_1/c", "hall_symbol": "-P 2ybc", "cell_Å_and_degrees": [12.915, 11.832, 17.862, 90.0, 100.847, 90.0], "fractional_sites": "Cu 0.1644 0.9463 0.0433; P 0.3037 0.0078 0.1231; P 0.1486 0.7933 0.9733; F 0.9767 0.8401 0.2119; F 0.8445 0.7637 0.1329; F 0.0074 0.7230 0.1230; F 0.3781 0.0665 0.9288; F 0.3941 0.2512 0.9242; F 0.5221 0.1484 0.9894; F 0.4546 0.8155 0.3163; F 0.6162 0.8513 0.3005; F 0.5137 0.7387 0.2207; F 0.2106 0.9110 0.2655; F 0.1106 0.0282 0.3164; F 0.2838 0.0419 0.3451; F 0.3326 0.9046 0.7646; F 0.1733 0.8333 0.7334; F 0.1967 0.9952 0.7941; F 0.8608 0.5188 0.8783; F 0.8202 0.6954 0.8989; F 0.8888 0.5869 0.9952; F 0.4534 0.5623 0.1077; F 0.4251 0.6086 0.9859; F 0.3311 0.4749 0.0259; O 0.3927 0.0773 0.0884; O 0.3794 0.9100 0.1661; O 0.2908 0.0965 0.1908; O 0.1565 0.8102 0.8841; O 0.0316 0.7418 0.9604; O 0.2248 0.6826 0.9908; O 0.0311 0.9623 0.0907; O 0.1384 0.0761 0.9655; C 0.9456 0.9082 0.0820; C 0.9428 0.8077 0.1378; C 0.4147 0.1601 0.9706; C 0.5154 0.8349 0.2625; C 0.2010 0.0209 0.2876; C 0.2388 0.8906 0.7888; C 0.8926 0.6122 0.9214; C 0.3771 0.5773 0.0444; C 0.3642 0.1739 0.0400; C 0.4794 0.9372 0.2136; C 0.1957 0.1022 0.2211; C 0.2577 0.8284 0.8643; C 0.0018 0.6461 0.9112; C 0.2986 0.6655 0.0607; H 0.3948 0.2514 0.0704; H 0.2785 0.1806 0.0198; H 0.4725 0.0096 0.2511; H 0.5381 0.9551 0.1781; H 0.1255 0.0809 0.1780; H 0.1897 0.1887 0.2423; H 0.2962 0.7472 0.8575; H 0.3092 0.8810 0.9068; H 0.0558 0.5747 0.9274; H 0.9996 0.6688 0.8512; H 0.2590 0.6331 0.1058; H 0.3419 0.7436 0.0802"}, "gas": {"Cu2(C6H6F9O3P)4(O2CCF3)2": {"search": "The learned potential OrbMol-v2 relaxed 72 shaken starts, with any groups turned, and no other isomer tried. DFT relaxed the shape that it has in the crystal's start, and the potential's lowest. The second ended lower, by 20.6 kJ/mol.", "ligand_atoms_at_bonding_distance": "Cu has 2 O and 2 P (×2)", "dipole_D": 1.84, "symmetry_within_0.3_Å": {"symmetry_number": 1, "is_chiral": true}, "lowest_modes_cm-1": "4 10 11 12 16 17 18 19 20 22 23 24", "structure_Å": "Cu 1.022 -0.978 1.218; Cu -1.161 0.977 -1.149; P 1.456 -1.947 3.149; P 2.470 -1.271 -0.429; P -1.602 1.967 -3.073; P -2.755 0.974 0.377; F -1.736 -3.359 -2.565; F -0.330 -4.220 -1.111; F -2.415 -3.832 -0.529; F 2.029 4.069 0.264; F 2.511 3.145 2.197; F 0.538 4.066 1.880; F 4.143 0.035 4.130; F 3.474 1.826 5.225; F 3.555 -0.129 6.235; F 5.608 -4.481 4.435; F 5.711 -2.675 3.180; F 4.840 -4.520 2.372; F 1.353 -5.121 1.871; F -0.680 -5.975 1.908; F 0.562 -5.979 3.727; F 3.904 1.720 -0.230; F 5.413 1.888 1.371; F 5.925 0.927 -0.542; F 2.219 1.725 -3.564; F 1.182 -0.069 -4.286; F 3.173 0.440 -5.077; F 4.473 -5.683 -0.707; F 5.235 -3.680 -1.217; F 3.862 -4.705 -2.584; F -4.395 0.247 -4.329; F -3.791 -1.694 -5.188; F -3.553 0.158 -6.352; F -4.891 4.630 -2.204; F -5.735 4.601 -4.237; F -5.838 2.804 -2.968; F 0.481 6.084 -1.976; F -0.836 5.971 -3.737; F -1.518 5.169 -1.813; F -6.248 -1.114 -2.377; F -5.743 -2.059 -0.455; F -4.193 -1.809 -1.991; F -3.151 -0.147 5.245; F -1.774 -1.259 3.938; F -1.355 0.836 4.437; F -2.361 5.499 1.816; F -2.254 3.526 2.795; F -4.205 4.440 2.386; O 1.555 -1.150 4.565; O 2.935 -2.602 2.986; O 0.585 -3.168 3.773; O 4.061 -1.126 -0.070; O 2.241 -0.334 -1.715; O 2.539 -2.698 -1.199; O -1.719 1.162 -4.480; O -3.073 2.639 -2.884; O -0.729 3.175 -3.723; O -4.029 -0.021 0.212; O -2.282 0.519 1.845; O -3.613 2.352 0.605; O -0.680 -1.885 0.475; O 0.973 1.028 1.603; O -0.906 -1.015 -1.615; O 0.401 2.030 -0.362; C -0.954 -1.937 -0.758; C 0.920 1.986 0.786; C -1.377 -3.345 -1.260; C 1.525 3.328 1.283; C 3.250 0.497 5.064; C 4.941 -3.756 3.497; C 0.217 -5.252 2.627; C 4.943 1.076 0.390; C 2.406 0.430 -3.951; C 4.141 -4.486 -1.268; C -3.454 -0.382 -5.104; C -5.053 3.861 -3.322; C -0.419 5.303 -2.625; C -5.285 -1.220 -1.423; C -2.356 -0.040 4.146; C -2.948 4.276 1.887; C 1.813 0.258 4.637; C 3.581 -3.350 4.029; C -0.366 -3.899 2.987; C 4.498 -0.253 0.975; C 3.085 -0.391 -2.876; C 2.949 -3.900 -0.530; C -2.061 -0.230 -4.523; C -3.724 3.417 -3.900; C 0.197 3.956 -2.956; C -4.950 0.155 -0.875; C -3.183 0.403 2.957; C -2.963 3.627 0.514; H 1.151 0.678 5.407; H 1.633 0.769 3.677; H 3.009 -4.258 4.274; H 3.720 -2.734 4.931; H -0.638 -3.369 2.060; H -1.261 -4.056 3.606; H 5.347 -0.728 1.484; H 3.696 -0.055 1.705; H 3.198 -1.424 -3.238; H 4.072 0.049 -2.662; H 2.123 -4.623 -0.568; H 3.241 -3.719 0.516; H -1.347 -0.733 -5.191; H -2.024 -0.706 -3.530; H -3.131 4.309 -4.156; H -3.913 2.814 -4.802; H 0.491 3.458 -2.018; H 1.084 4.126 -3.581; H -5.871 0.631 -0.507; H -4.527 0.764 -1.690; H -3.650 1.371 3.191; H -3.954 -0.358 2.760; H -1.923 3.538 0.158; H -3.532 4.264 -0.176"}, "CuC14F21H12O8P2 (the monomer)": {"search": "The learned potential OrbMol-v2 relaxed 120 shaken starts, with its groups turned and its ligands swung about the metal. DFT relaxed the shape that it has in the crystal's start, and the potential's lowest. The second ended lower, by 53.2 kJ/mol. A longer search with the potential, from another seed, then proposed a form. DFT relaxed that, which lowered it by 4.4 kJ/mol.", "net_unpaired_electrons": 0, "ligand_atoms_at_bonding_distance": "Cu has 2 O and 2 P", "dipole_D": 3.64, "symmetry_within_0.3_Å": {"symmetry_number": 1, "is_chiral": true}, "lowest_modes_cm-1": "5 10 16 21 21 22 24 26 27 33 35 37", "structure_Å": "Cu -0.357 -0.126 0.291; P -0.522 -2.292 0.260; P 0.518 1.111 -1.266; F -2.411 1.109 4.250; F -0.751 2.549 4.146; F -2.601 2.931 3.031; F -3.090 -3.640 3.165; F -1.813 -1.858 3.255; F -4.008 -1.643 3.266; F 3.384 -3.100 1.526; F 3.247 -1.434 2.958; F 2.655 -1.144 0.852; F -0.186 -3.682 -3.909; F 1.524 -2.308 -4.085; F -0.440 -1.559 -3.421; F -4.072 1.694 -2.063; F -2.864 0.971 -3.753; F -2.699 -0.009 -1.797; F 4.203 -0.406 -2.855; F 4.124 1.503 -1.779; F 4.520 1.480 -3.947; F -0.168 3.808 1.135; F 1.388 5.080 0.254; F 1.698 4.196 2.245; O -1.945 0.982 1.228; O 0.004 0.719 2.289; O -1.919 -3.000 0.663; O 0.591 -3.070 1.160; O -0.333 -3.113 -1.119; O -0.488 1.661 -2.415; O 1.597 0.359 -2.192; O 1.238 2.526 -0.894; C -1.176 1.170 2.219; C -1.736 1.962 3.423; C -2.981 -2.355 2.736; C 2.634 -2.031 1.902; C 0.420 -2.611 -3.335; C -2.854 1.201 -2.416; C 3.801 0.888 -2.954; C 1.184 3.966 1.009; C -2.998 -2.241 1.221; C 1.213 -2.416 2.277; C 0.846 -2.888 -1.901; C -1.766 2.183 -2.009; C 2.318 1.002 -3.258; C 1.830 2.734 0.398; H -3.935 -2.672 0.843; H -2.940 -1.172 0.958; H 1.249 -3.128 3.113; H 0.682 -1.502 2.586; H 1.476 -3.789 -1.883; H 1.429 -2.022 -1.548; H -1.932 3.134 -2.534; H -1.834 2.339 -0.920; H 2.057 2.066 -3.350; H 2.100 0.474 -4.197; H 2.908 2.913 0.277; H 1.656 1.884 1.078"}}}, "doubts": ["Some of these results are doubtful; see the notes after them."], "notes_on_the_results": {"doubts": ["Free CuC14F21H12O8P2 (the monomer) has 2 modes under 15 cm⁻¹ in size. Unless it's only a group's turning, such a mode swings too far in the harmonic model, and each may overstate the pressure two to four times."]}, "run_times": ["r²SCAN single point on a molecule, to choose its spin, in VASP (116 atoms): 389 s on 32 vCPUs (AMD EPYC).", "rev-vdW-DF2 relaxation of a crystal and its cell in VASP (232 atoms): 3,838 s on 32 vCPUs (AMD EPYC).", "rev-vdW-DF2 force constants of a crystal by finite differences in VASP, 22 runs (232 atoms): 2,423 to 4,535 s each on 32 vCPUs (AMD EPYC, Intel Xeon).", "phonons and free energies from the force constants, in Phonopy (232 atoms): 12 s on 4 vCPUs (AMD EPYC).", "single points on a crystal, up to r²SCAN+rVV10, in VASP (232 atoms): 2,004 s on 32 vCPUs (AMD EPYC).", "single points on a crystal, up to PBE0, in VASP (232 atoms): 40,701 s on 32 vCPUs (AMD EPYC).", "rev-vdW-DF2 single point on a molecule in its crystal's shape, in VASP (116 atoms): 703 s on 32 vCPUs (AMD EPYC).", "a search of a molecule's shapes, with the learned potential OrbMol-v2, 4 runs (58 to 116 atoms): 208 to 2,490 s each on 8 vCPUs (AMD EPYC, Intel Xeon).", "rev-vdW-DF2 relaxation of a molecule in VASP, 2 runs (116 atoms): 7,423 to 9,268 s each on 32 vCPUs (AMD EPYC, Intel Xeon).", "rev-vdW-DF2 force constants of a molecule by finite differences in VASP, 50 runs (116 atoms): 3,006 to 10,093 s each on 32 vCPUs (AMD EPYC, Intel Xeon).", "single points on a molecule, up to r²SCAN+rVV10, in VASP (116 atoms): 3,390 s on 32 vCPUs (Intel Xeon).", "single points on a molecule, up to PBE0, in VASP (116 atoms): 6,472 s on 32 vCPUs (AMD EPYC).", "r²SCAN single point on a molecule, to choose its spin, in VASP, 2 runs (58 atoms): 168 to 357 s each on 16 vCPUs (AMD EPYC, Intel Xeon).", "rev-vdW-DF2 relaxation of a molecule in VASP, 3 runs (58 atoms): 2,687 to 5,095 s each on 16 vCPUs (AMD EPYC, Intel Xeon).", "rev-vdW-DF2 force constants of a molecule by finite differences in VASP, 11 runs (58 atoms): 3,136 to 5,181 s each on 16 vCPUs (AMD EPYC, Intel Xeon).", "single points on a molecule, up to r²SCAN+rVV10, in VASP (58 atoms): 1,857 s on 16 vCPUs (AMD EPYC).", "single points on a molecule, up to PBE0, in VASP (58 atoms): 2,193 s on 16 vCPUs (AMD EPYC)."]}